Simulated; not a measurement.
{"material": "amorphous Al₀.₉Ti₀.₁O₁.₅₅ on 4H-SiC", "family": "amorphous insulators on GaN and silicon carbide", "design": {"channel": "4H-SiC", "host": "Al", "guest": "Ti", "share": 0.1, "nitrogen": 0}, "what": "one periodic stack of amorphous Al₀.₉Ti₀.₁O₁.₅₅ and 4H-SiC(0001), with two interfaces", "formula": "Al40Ti4C120H24O80Si120", "method": "Quenched from the melt with the learned potential PET-MAD, and partly relaxed in r²SCAN with the channel's inner planes held. The barriers use this stack's line-up, HSE06 edges for the channel, and dielectric-dependent PBE0 edges for the vibrating glass. The channel is two mirrored halves, whose backs are capped with hydrogen and face each other across a gap.", "check_against_measurements": {"summary": "Barriers for holes were compared with 18 photoemission values from three groups, mostly of simple oxides on GaN. A change of insulator within one group's values was 0.63 eV off, against 1.03 eV for predicting no change, but among the metal oxides alone it was hardly better than predicting no change. Barriers for electrons failed the same check (1.6 eV off, no better than no change), and oxynitrides, the interface's own dipole and the other properties are unchecked.", "properties": {"barrier for holes": {"bar": "missed, with an error in a change of 0.63 eV, where 0.5 was allowed and predicting no change gives 1.03", "least_change_taken_as_resolved": "0.65 eV"}}, "failed": {"barrier for electrons": "an error in a change of 1.63 eV, against a bar of 0.50 and 1.60 for predicting no change"}}, "known_limit": "Against 12 measured cases on GaN and SiC, ten of this method's conduction edges were within about 0.8 eV, as often high as low. MgO's was about 3 eV too low, and that of an oxide of Al and Ti 1.5 eV too high. So a change in the barrier for electrons between insulators was no better than predicting none.", "caveats": ["By our own rule, a cell is partly crystallised if its cations' strongest Bragg peak is over half a perfect crystal's. Glassy ones have 0.15 to 0.4 of it, and some lie between.", "The hybrid's gaps of these glasses can miss those of real films by about 2 eV either way. Silica's is 9.9 eV against a measured 8.9 (Afanas'ev and Stesmans, 2000), and MgO's barriers on GaN are 2.3 eV for holes and 0.1 for electrons, against a measured 1.2 and 2.8 (Supardan and colleagues, 2019)."], "why_null": "On GaN, this method put the conduction edge about 3 eV too low for MgO, and 1.5 eV too high for an oxide of Al and Ti, so it gives no barrier for electrons for insulators like those.", "against_photoemission": "This very pair wasn't compared. In the check's Al₂O₃ on 4H-SiC, the insulator's conduction edge over the channel's valence edge is 0.82 eV below one group's measured value, and the barrier for holes is 0.71 eV above one group's measured value. This design may miss by another amount.", "quench_ps": 13.8, "partly_crystallised": false, "strongest_bragg_peak_of_the_cations": 0.196, "barriers_ev": {"electrons": null, "holes": 3.518}, "r2scan_gap_at_one_k_point_ev": 0.207, "largest_force_left_ev_angstrom": 0.313, "structure_from_learned_potential": {"lattice_angstrom": [[9.228, 5.328, 0.0], [-9.228, 5.328, 0.0], [0.0, 0.0, 44.602]], "sites_fractional": [["Si", 0.0004, 0.5041, 0.6157], ["Si", 0.1653, 0.8406, 0.6143], ["Si", 0.9995, 0.0038, 0.6152], ["Si", 0.1646, 0.3363, 0.6138], ["Si", 0.3299, 0.6667, 0.6158], ["Si", 0.3387, 0.175, 0.6156], ["Si", 0.5014, 0.5055, 0.6126], ["Si", 0.6651, 0.8326, 0.6155], ["Si", 0.5025, 0.0047, 0.6163], ["Si", 0.6642, 0.3335, 0.6142], ["Si", 0.8324, 0.671, 0.6133], ["Si", 0.8312, 0.17, 0.6128], ["C", 0.1659, 0.6711, 0.6009], ["C", 0.3361, 0.0056, 0.6015], ["C", 0.1665, 0.1691, 0.6015], ["C", 0.3313, 0.5012, 0.6003], ["C", 0.4988, 0.8342, 0.6022], ["C", 0.5014, 0.3383, 0.5995], ["C", 0.6669, 0.6705, 0.5993], ["C", 0.8322, 0.0015, 0.6012], ["C", 0.6662, 0.1685, 0.5994], ["C", 0.8334, 0.5028, 0.6014], ["C", 0.9978, 0.8384, 0.5997], ["C", 0.9992, 0.3366, 0.5999], ["Si", 0.1666, 0.6675, 0.5586], ["Si", 0.3343, 0.0012, 0.5588], ["Si", 0.1666, 0.1668, 0.5584], ["Si", 0.3325, 0.5, 0.5579], ["Si", 0.4995, 0.8334, 0.559], ["Si", 0.5002, 0.3338, 0.5578], ["Si", 0.6668, 0.6675, 0.5575], ["Si", 0.833, 0.9997, 0.5583], ["Si", 0.6662, 0.1667, 0.5578], ["Si", 0.8336, 0.5004, 0.5585], ["Si", 0.9996, 0.8345, 0.5578], ["Si", 0.9999, 0.3342, 0.5578], ["C", 0.1667, 0.5, 0.544], ["C", 0.3333, 0.8333, 0.544], ["C", 0.1667, 1.0, 0.544], ["C", 0.3333, 0.3333, 0.544], ["C", 0.5, 0.6667, 0.544], ["C", 0.5, 0.1667, 0.544], ["C", 0.6667, 0.5, 0.544], ["C", 0.8333, 0.8333, 0.544], ["C", 0.6667, 1.0, 0.544], ["C", 0.8333, 0.3333, 0.544], ["C", 0.0, 0.6667, 0.544], ["C", 0.0, 0.1667, 0.544], ["Si", 0.1667, 0.5, 0.5015], ["Si", 0.3333, 0.8333, 0.5015], ["Si", 0.1667, 1.0, 0.5015], ["Si", 0.3333, 0.3333, 0.5015], ["Si", 0.5, 0.6667, 0.5015], ["Si", 0.5, 0.1667, 0.5015], ["Si", 0.6667, 0.5, 0.5015], ["Si", 0.8333, 0.8333, 0.5015], ["Si", 0.6667, 1.0, 0.5015], ["Si", 0.8333, 0.3333, 0.5015], ["Si", 0.0, 0.6667, 0.5015], ["Si", 0.0, 0.1667, 0.5015], ["C", 0.1667, 0.6667, 0.4874], ["C", 0.3333, 0.0, 0.4874], ["C", 0.1667, 0.1667, 0.4874], ["C", 0.3333, 0.5, 0.4874], ["C", 0.5, 0.8333, 0.4874], ["C", 0.5, 0.3333, 0.4874], ["C", 0.6667, 0.6667, 0.4874], ["C", 0.8333, 0.0, 0.4874], ["C", 0.6667, 0.1667, 0.4874], ["C", 0.8333, 0.5, 0.4874], ["C", 0.0, 0.8333, 0.4874], ["C", 0.0, 0.3333, 0.4874], ["Si", 0.1667, 0.6667, 0.4451], ["Si", 0.3333, 0.0, 0.4451], ["Si", 0.1667, 0.1667, 0.4451], ["Si", 0.3333, 0.5, 0.4451], ["Si", 0.5, 0.8333, 0.4451], ["Si", 0.5, 0.3333, 0.4451], ["Si", 0.6667, 0.6667, 0.4451], ["Si", 0.8333, 0.0, 0.4451], ["Si", 0.6667, 0.1667, 0.4451], ["Si", 0.8333, 0.5, 0.4451], ["Si", 0.0, 0.8333, 0.4451], ["Si", 0.0, 0.3333, 0.4451], ["C", 1.0, 0.5, 0.4311], ["C", 0.1667, 0.8333, 0.4311], ["C", 0.0, 0.0, 0.4311], ["C", 0.1667, 0.3333, 0.4311], ["C", 0.3333, 0.6667, 0.4311], ["C", 0.3333, 0.1667, 0.4311], ["C", 0.5, 0.5, 0.4311], ["C", 0.6667, 0.8333, 0.4311], ["C", 0.5, 1.0, 0.4311], ["C", 0.6667, 0.3333, 0.4311], ["C", 0.8333, 0.6667, 0.4311], ["C", 0.8333, 0.1667, 0.4311], ["Si", 1.0, 0.5, 0.3886], ["Si", 0.1667, 0.8333, 0.3886], ["Si", 0.0, 0.0, 0.3886], ["Si", 0.1667, 0.3333, 0.3886], ["Si", 0.3333, 0.6667, 0.3886], ["Si", 0.3333, 0.1667, 0.3886], ["Si", 0.5, 0.5, 0.3886], ["Si", 0.6667, 0.8333, 0.3886], ["Si", 0.5, 1.0, 0.3886], ["Si", 0.6667, 0.3333, 0.3886], ["Si", 0.8333, 0.6667, 0.3886], ["Si", 0.8333, 0.1667, 0.3886], ["C", 0.1667, 0.6667, 0.3745], ["C", 0.3333, 0.0, 0.3745], ["C", 0.1667, 0.1667, 0.3745], ["C", 0.3333, 0.5, 0.3745], ["C", 0.5, 0.8333, 0.3745], ["C", 0.5, 0.3333, 0.3745], ["C", 0.6667, 0.6667, 0.3745], ["C", 0.8333, 0.0, 0.3745], ["C", 0.6667, 0.1667, 0.3745], ["C", 0.8333, 0.5, 0.3745], ["C", 0.0, 0.8333, 0.3745], ["C", 0.0, 0.3333, 0.3745], ["H", 0.1667, 0.6667, 0.3505], ["H", 0.3333, 0.0, 0.3505], ["H", 0.1667, 0.1667, 0.3505], ["H", 0.3333, 0.5, 0.3505], ["H", 0.5, 0.8333, 0.3505], ["H", 0.5, 0.3333, 0.3505], ["H", 0.6667, 0.6667, 0.3505], ["H", 0.8333, 0.0, 0.3505], ["H", 0.6667, 0.1667, 0.3505], ["H", 0.8333, 0.5, 0.3505], ["H", 0.0, 0.8333, 0.3505], ["H", 0.0, 0.3333, 0.3505], ["Si", 0.0002, 0.5054, 0.9995], ["Si", 0.1753, 0.8382, 0.0025], ["Si", 0.0116, 0.005, 0.9971], ["Si", 0.1689, 0.3319, 0.0003], ["Si", 0.3281, 0.6632, 0.9998], ["Si", 0.3399, 0.1665, 0.9998], ["Si", 0.4991, 0.5028, 0.9988], ["Si", 0.6687, 0.8337, 0.9993], ["Si", 0.5057, 0.0009, 0.0009], ["Si", 0.667, 0.334, 0.0017], ["Si", 0.834, 0.6696, 0.9996], ["Si", 0.8329, 0.1706, 0.996], ["C", 0.1661, 0.6671, 0.0147], ["C", 0.3394, 0.0033, 0.0156], ["C", 0.1721, 0.1675, 0.0138], ["C", 0.3326, 0.5003, 0.0142], ["C", 0.4987, 0.8301, 0.0135], ["C", 0.5009, 0.3362, 0.0137], ["C", 0.667, 0.667, 0.014], ["C", 0.84, 0.0051, 0.0109], ["C", 0.6712, 0.1688, 0.0147], ["C", 0.8343, 0.5021, 0.0141], ["C", 0.0041, 0.8369, 0.0132], ["C", 0.0006, 0.3359, 0.012], ["Si", 0.1664, 0.6662, 0.0569], ["Si", 0.3346, 0.001, 0.0571], ["Si", 0.1674, 0.1664, 0.0562], ["Si", 0.3335, 0.5003, 0.0564], ["Si", 0.4996, 0.8323, 0.0561], ["Si", 0.4997, 0.3338, 0.0563], ["Si", 0.6664, 0.6665, 0.0561], ["Si", 0.8351, 0.0017, 0.0549], ["Si", 0.6681, 0.1668, 0.0565], ["Si", 0.8336, 0.5004, 0.0565], ["Si", 0.0003, 0.8346, 0.056], ["Si", 0.9993, 0.3334, 0.0555], ["C", 0.1667, 0.5, 0.0704], ["C", 0.3333, 0.8333, 0.0704], ["C", 0.1667, 1.0, 0.0704], ["C", 0.3333, 0.3333, 0.0704], ["C", 0.5, 0.6667, 0.0704], ["C", 0.5, 0.1667, 0.0704], ["C", 0.6667, 0.5, 0.0704], ["C", 0.8333, 0.8333, 0.0704], ["C", 0.6667, 1.0, 0.0704], ["C", 0.8333, 0.3333, 0.0704], ["C", 0.0, 0.6667, 0.0704], ["C", 0.0, 0.1667, 0.0704], ["Si", 0.1667, 0.5, 0.1129], ["Si", 0.3333, 0.8333, 0.1129], ["Si", 0.1667, 1.0, 0.1129], ["Si", 0.3333, 0.3333, 0.1129], ["Si", 0.5, 0.6667, 0.1129], ["Si", 0.5, 0.1667, 0.1129], ["Si", 0.6667, 0.5, 0.1129], ["Si", 0.8333, 0.8333, 0.1129], ["Si", 0.6667, 1.0, 0.1129], ["Si", 0.8333, 0.3333, 0.1129], ["Si", 0.0, 0.6667, 0.1129], ["Si", 0.0, 0.1667, 0.1129], ["C", 0.1667, 0.6667, 0.127], ["C", 0.3333, 0.0, 0.127], ["C", 0.1667, 0.1667, 0.127], ["C", 0.3333, 0.5, 0.127], ["C", 0.5, 0.8333, 0.127], ["C", 0.5, 0.3333, 0.127], ["C", 0.6667, 0.6667, 0.127], ["C", 0.8333, 0.0, 0.127], ["C", 0.6667, 0.1667, 0.127], ["C", 0.8333, 0.5, 0.127], ["C", 0.0, 0.8333, 0.127], ["C", 0.0, 0.3333, 0.127], ["Si", 0.1667, 0.6667, 0.1694], ["Si", 0.3333, 0.0, 0.1694], ["Si", 0.1667, 0.1667, 0.1694], ["Si", 0.3333, 0.5, 0.1694], ["Si", 0.5, 0.8333, 0.1694], ["Si", 0.5, 0.3333, 0.1694], ["Si", 0.6667, 0.6667, 0.1694], ["Si", 0.8333, 0.0, 0.1694], ["Si", 0.6667, 0.1667, 0.1694], ["Si", 0.8333, 0.5, 0.1694], ["Si", 0.0, 0.8333, 0.1694], ["Si", 0.0, 0.3333, 0.1694], ["C", 1.0, 0.5, 0.1833], ["C", 0.1667, 0.8333, 0.1833], ["C", 0.0, 0.0, 0.1833], ["C", 0.1667, 0.3333, 0.1833], ["C", 0.3333, 0.6667, 0.1833], ["C", 0.3333, 0.1667, 0.1833], ["C", 0.5, 0.5, 0.1833], ["C", 0.6667, 0.8333, 0.1833], ["C", 0.5, 1.0, 0.1833], ["C", 0.6667, 0.3333, 0.1833], ["C", 0.8333, 0.6667, 0.1833], ["C", 0.8333, 0.1667, 0.1833], ["Si", 1.0, 0.5, 0.2258], ["Si", 0.1667, 0.8333, 0.2258], ["Si", 0.0, 0.0, 0.2258], ["Si", 0.1667, 0.3333, 0.2258], ["Si", 0.3333, 0.6667, 0.2258], ["Si", 0.3333, 0.1667, 0.2258], ["Si", 0.5, 0.5, 0.2258], ["Si", 0.6667, 0.8333, 0.2258], ["Si", 0.5, 1.0, 0.2258], ["Si", 0.6667, 0.3333, 0.2258], ["Si", 0.8333, 0.6667, 0.2258], ["Si", 0.8333, 0.1667, 0.2258], ["C", 0.1667, 0.6667, 0.2399], ["C", 0.3333, 0.0, 0.2399], ["C", 0.1667, 0.1667, 0.2399], ["C", 0.3333, 0.5, 0.2399], ["C", 0.5, 0.8333, 0.2399], ["C", 0.5, 0.3333, 0.2399], ["C", 0.6667, 0.6667, 0.2399], ["C", 0.8333, 0.0, 0.2399], ["C", 0.6667, 0.1667, 0.2399], ["C", 0.8333, 0.5, 0.2399], ["C", 0.0, 0.8333, 0.2399], ["C", 0.0, 0.3333, 0.2399], ["H", 0.1667, 0.6667, 0.2639], ["H", 0.3333, 0.0, 0.2639], ["H", 0.1667, 0.1667, 0.2639], ["H", 0.3333, 0.5, 0.2639], ["H", 0.5, 0.8333, 0.2639], ["H", 0.5, 0.3333, 0.2639], ["H", 0.6667, 0.6667, 0.2639], ["H", 0.8333, 0.0, 0.2639], ["H", 0.6667, 0.1667, 0.2639], ["H", 0.8333, 0.5, 0.2639], ["H", 0.0, 0.8333, 0.2639], ["H", 0.0, 0.3333, 0.2639], ["O", 0.9578, 0.1165, 0.9084], ["O", 0.0108, 0.4989, 0.6522], ["Al", 0.6888, 0.4222, 0.7201], ["O", 0.633, 0.4716, 0.8575], ["O", 0.5538, 0.7304, 0.7139], ["Al", 0.8698, 0.4482, 0.7704], ["Al", 0.4964, 0.8569, 0.7921], ["O", 0.226, 0.3883, 0.9132], ["O", 0.1213, 0.7491, 0.7535], ["O", 0.0042, 0.1945, 0.7708], ["Al", 0.8054, 0.1531, 0.9151], ["O", 0.6186, 0.4922, 0.6947], ["O", 0.6915, 0.959, 0.9058], ["O", 0.4595, 0.8954, 0.872], ["Al", 0.8297, 0.226, 0.7201], ["Al", 0.3772, 0.7082, 0.887], ["Al", 0.8628, 0.9439, 0.8876], ["Al", 0.5779, 0.9103, 0.7228], ["O", 0.8317, 0.1916, 0.9591], ["O", 0.3543, 0.2055, 0.6513], ["O", 0.1435, 0.3341, 0.6519], ["O", 0.4673, 0.6714, 0.9163], ["O", 0.7444, 0.4399, 0.7979], ["O", 0.4862, 0.4418, 0.8076], ["O", 0.3893, 0.8332, 0.7233], ["O", 0.0664, 0.7131, 0.8202], ["Al", 0.4701, 0.3215, 0.8436], ["O", 0.842, 0.551, 0.7415], ["Al", 0.3451, 0.5163, 0.9419], ["O", 0.3613, 0.5969, 0.8577], ["O", 0.9865, 0.2522, 0.7028], ["O", 0.6931, 0.0615, 0.703], ["Al", 0.9594, 0.7476, 0.7336], ["O", 0.5168, 0.2189, 0.8712], ["Al", 0.5559, 0.3486, 0.7874], ["O", 0.996, 0.0126, 0.6542], ["Ti", 0.6782, 0.6866, 0.6794], ["O", 0.6619, 0.3255, 0.9648], ["O", 0.6699, 0.8139, 0.6524], ["Ti", 0.7886, 0.0911, 0.7887], ["O", 0.7396, 0.3087, 0.7024], ["Al", 0.9891, 0.1744, 0.669], ["O", 0.3829, 0.485, 0.7542], ["Al", 0.186, 0.0963, 0.8722], ["Al", 0.1154, 0.1945, 0.9328], ["Al", 0.645, 0.7998, 0.9268], ["O", 0.9013, 0.2622, 0.8142], ["O", 0.3351, 0.3376, 0.7016], ["O", 0.2309, 0.4282, 0.809], ["O", 0.811, 0.2662, 0.7582], ["O", 0.9322, 0.3544, 0.9135], ["Al", 0.2488, 0.4197, 0.8487], ["O", 0.8329, 0.1707, 0.6505], ["O", 0.7899, 0.5044, 0.9143], ["Al", 0.4098, 0.5483, 0.793], ["Al", 0.1973, 0.9779, 0.9385], ["O", 0.1948, 0.1077, 0.9111], ["O", 0.2901, 0.6362, 0.9626], ["O", 0.6248, 0.9582, 0.7618], ["O", 0.8322, 0.6709, 0.9639], ["Al", 0.0222, 0.8444, 0.8319], ["O", 0.1777, 0.3271, 0.9636], ["O", 0.6332, 0.0034, 0.8181], ["O", 0.0501, 0.5086, 0.7813], ["O", 0.8363, 0.69, 0.6503], ["Al", 0.1495, 0.6878, 0.9416], ["Al", 0.1056, 0.4422, 0.9001], ["Al", 0.8724, 0.6892, 0.9263], ["Al", 0.2032, 0.751, 0.7184], ["O", 0.845, 0.7801, 0.7008], ["O", 0.4797, 0.5055, 0.9626], ["O", 0.1454, 0.8552, 0.6495], ["O", 0.1378, 0.9916, 0.807], ["O", 0.8505, 0.9646, 0.7987], ["O", 0.0723, 0.7782, 0.7015], ["Ti", 0.0652, 0.0527, 0.7735], ["Al", 0.8969, 0.3099, 0.8515], ["O", 0.0091, 0.956, 0.8625], ["O", 0.2419, 0.1676, 0.758], ["O", 0.2873, 0.2743, 0.8548], ["O", 0.8413, 0.4359, 0.8568], ["O", 0.3428, 0.8824, 0.8003], ["Ti", 0.3706, 0.63, 0.7313], ["Al", 0.5132, 0.1459, 0.9445], ["O", 0.1993, 0.5777, 0.7084], ["O", 0.5272, 0.0221, 0.6523], ["O", 0.2012, 0.8433, 0.966], ["O", 0.0779, 0.3798, 0.8624], ["Al", 0.8202, 0.3852, 0.9401], ["O", 0.5117, 0.518, 0.6493], ["Al", 0.6899, 0.3709, 0.8854], ["O", 0.0559, 0.024, 0.9601], ["Al", 0.0615, 0.3546, 0.7917], ["O", 0.3695, 0.0135, 0.9189], ["O", 0.4603, 0.1972, 0.8116], ["O", 0.3125, 0.6407, 0.6519], ["Al", 0.9951, 0.8274, 0.6709], ["O", 0.6533, 0.3135, 0.6502], ["O", 0.9941, 0.525, 0.9614], ["Al", 0.3151, 0.019, 0.8156], ["Al", 0.159, 0.5032, 0.67], ["O", 0.5197, 0.0116, 0.9652], ["O", 0.3466, 0.682, 0.7729], ["O", 0.8309, 0.72, 0.8261], ["Al", 0.4528, 0.3631, 0.6725], ["O", 0.7941, 0.7855, 0.9103], ["O", 0.6675, 0.8326, 0.9637], ["O", 0.2008, 0.6339, 0.9063], ["O", 0.2735, 0.002, 0.8556], ["Al", 0.7877, 0.5374, 0.8334], ["Al", 0.4152, 0.0326, 0.8817], ["Al", 0.6731, 0.1745, 0.67], ["O", 0.6657, 0.225, 0.9166], ["Al", 0.1716, 0.7097, 0.7888], ["O", 0.7321, 0.8779, 0.8563], ["Al", 0.73, 0.8091, 0.8208], ["Al", 0.3631, 0.321, 0.7382], ["O", 0.9685, 0.8958, 0.7521], ["Al", 0.6464, 0.9808, 0.8607], ["O", 0.5566, 0.7271, 0.8038], ["O", 0.3523, 0.1488, 0.9628], ["O", 0.5423, 0.3415, 0.7481], ["O", 0.0642, 0.7846, 0.9217], ["O", 0.7739, 0.1582, 0.8705]]}, "structure_after_r2scan": {"lattice_angstrom": [[9.228, 5.328, 0.0], [-9.228, 5.328, 0.0], [0.0, 0.0, 44.602]], "sites_fractional": [["Si", 0.9991, 0.5026, 0.6149], ["Si", 0.1647, 0.8385, 0.6146], ["Si", 0.9988, 0.0038, 0.6155], ["Si", 0.1629, 0.3338, 0.6138], ["Si", 0.3301, 0.6659, 0.6158], ["Si", 0.337, 0.1759, 0.6167], ["Si", 0.5023, 0.5055, 0.6124], ["Si", 0.6675, 0.8322, 0.6154], ["Si", 0.5009, 0.0023, 0.6162], ["Si", 0.6646, 0.3307, 0.6143], ["Si", 0.8327, 0.6674, 0.6121], ["Si", 0.8295, 0.1679, 0.6127], ["C", 0.1664, 0.6705, 0.6009], ["C", 0.3346, 0.0054, 0.6024], ["C", 0.1668, 0.1687, 0.6015], ["C", 0.3312, 0.5, 0.6007], ["C", 0.4991, 0.8326, 0.6025], ["C", 0.5012, 0.3373, 0.6002], ["C", 0.6675, 0.6694, 0.5991], ["C", 0.8317, 0.0008, 0.6009], ["C", 0.6647, 0.1659, 0.5993], ["C", 0.8324, 0.4998, 0.6006], ["C", 0.9981, 0.8371, 0.6], ["C", 0.9982, 0.3349, 0.6], ["Si", 0.1668, 0.6676, 0.5584], ["Si", 0.3339, 0.0015, 0.559], ["Si", 0.1669, 0.1669, 0.5585], ["Si", 0.3325, 0.4997, 0.558], ["Si", 0.4997, 0.8333, 0.5589], ["Si", 0.5001, 0.3335, 0.558], ["Si", 0.6669, 0.6674, 0.5573], ["Si", 0.8327, 0.9996, 0.5582], ["Si", 0.6661, 0.1662, 0.5577], ["Si", 0.8333, 0.4996, 0.5581], ["Si", 0.9997, 0.8345, 0.5579], ["Si", 0.9997, 0.3337, 0.5578], ["C", 0.1667, 0.5, 0.544], ["C", 0.3333, 0.8333, 0.544], ["C", 0.1667, 1.0, 0.544], ["C", 0.3333, 0.3333, 0.544], ["C", 0.5, 0.6667, 0.544], ["C", 0.5, 0.1667, 0.544], ["C", 0.6667, 0.5, 0.544], ["C", 0.8333, 0.8333, 0.544], ["C", 0.6667, 1.0, 0.544], ["C", 0.8333, 0.3333, 0.544], ["C", 0.0, 0.6667, 0.544], ["C", 0.0, 0.1667, 0.544], ["Si", 0.1667, 0.5, 0.5015], ["Si", 0.3333, 0.8333, 0.5015], ["Si", 0.1667, 1.0, 0.5015], ["Si", 0.3333, 0.3333, 0.5015], ["Si", 0.5, 0.6667, 0.5015], ["Si", 0.5, 0.1667, 0.5015], ["Si", 0.6667, 0.5, 0.5015], ["Si", 0.8333, 0.8333, 0.5015], ["Si", 0.6667, 1.0, 0.5015], ["Si", 0.8333, 0.3333, 0.5015], ["Si", 0.0, 0.6667, 0.5015], ["Si", 0.0, 0.1667, 0.5015], ["C", 0.1667, 0.6667, 0.4874], ["C", 0.3333, 0.0, 0.4874], ["C", 0.1667, 0.1667, 0.4874], ["C", 0.3333, 0.5, 0.4874], ["C", 0.5, 0.8333, 0.4874], ["C", 0.5, 0.3333, 0.4874], ["C", 0.6667, 0.6667, 0.4874], ["C", 0.8333, 0.0, 0.4874], ["C", 0.6667, 0.1667, 0.4874], ["C", 0.8333, 0.5, 0.4874], ["C", 0.0, 0.8333, 0.4874], ["C", 0.0, 0.3333, 0.4874], ["Si", 0.1667, 0.6667, 0.4451], ["Si", 0.3333, 0.0, 0.4451], ["Si", 0.1667, 0.1667, 0.4451], ["Si", 0.3333, 0.5, 0.4451], ["Si", 0.5, 0.8333, 0.4451], ["Si", 0.5, 0.3333, 0.4451], ["Si", 0.6667, 0.6667, 0.4451], ["Si", 0.8333, 0.0, 0.4451], ["Si", 0.6667, 0.1667, 0.4451], ["Si", 0.8333, 0.5, 0.4451], ["Si", 0.0, 0.8333, 0.4451], ["Si", 0.0, 0.3333, 0.4451], ["C", 1.0, 0.5, 0.4311], ["C", 0.1667, 0.8333, 0.4311], ["C", 0.0, 0.0, 0.4311], ["C", 0.1667, 0.3333, 0.4311], ["C", 0.3333, 0.6667, 0.4311], ["C", 0.3333, 0.1667, 0.4311], ["C", 0.5, 0.5, 0.4311], ["C", 0.6667, 0.8333, 0.4311], ["C", 0.5, 1.0, 0.4311], ["C", 0.6667, 0.3333, 0.4311], ["C", 0.8333, 0.6667, 0.4311], ["C", 0.8333, 0.1667, 0.4311], ["Si", 1.0, 0.5, 0.3886], ["Si", 0.1667, 0.8333, 0.3886], ["Si", 0.0, 0.0, 0.3886], ["Si", 0.1667, 0.3333, 0.3886], ["Si", 0.3333, 0.6667, 0.3886], ["Si", 0.3333, 0.1667, 0.3886], ["Si", 0.5, 0.5, 0.3886], ["Si", 0.6667, 0.8333, 0.3886], ["Si", 0.5, 1.0, 0.3886], ["Si", 0.6667, 0.3333, 0.3886], ["Si", 0.8333, 0.6667, 0.3886], ["Si", 0.8333, 0.1667, 0.3886], ["C", 0.1667, 0.6667, 0.3745], ["C", 0.3333, 0.0, 0.3745], ["C", 0.1667, 0.1667, 0.3745], ["C", 0.3333, 0.5, 0.3745], ["C", 0.5, 0.8333, 0.3745], ["C", 0.5, 0.3333, 0.3745], ["C", 0.6667, 0.6667, 0.3745], ["C", 0.8333, 0.0, 0.3745], ["C", 0.6667, 0.1667, 0.3745], ["C", 0.8333, 0.5, 0.3745], ["C", 0.0, 0.8333, 0.3745], ["C", 0.0, 0.3333, 0.3745], ["H", 0.1667, 0.6667, 0.3505], ["H", 0.3333, 0.0, 0.3505], ["H", 0.1667, 0.1667, 0.3505], ["H", 0.3333, 0.5, 0.3505], ["H", 0.5, 0.8333, 0.3505], ["H", 0.5, 0.3333, 0.3505], ["H", 0.6667, 0.6667, 0.3505], ["H", 0.8333, 0.0, 0.3505], ["H", 0.6667, 0.1667, 0.3505], ["H", 0.8333, 0.5, 0.3505], ["H", 0.0, 0.8333, 0.3505], ["H", 0.0, 0.3333, 0.3505], ["Si", 0.9984, 0.5015, 0.9998], ["Si", 0.173, 0.8342, 0.0026], ["Si", 0.0095, 0.0013, 0.9975], ["Si", 0.1674, 0.3288, 0.0005], ["Si", 0.3269, 0.6603, 0.9999], ["Si", 0.338, 0.163, 0.9999], ["Si", 0.4978, 0.4998, 0.999], ["Si", 0.6668, 0.8304, 0.9993], ["Si", 0.5037, 0.9973, 0.0011], ["Si", 0.6647, 0.3305, 0.0017], ["Si", 0.8322, 0.6657, 0.9998], ["Si", 0.8309, 0.1675, 0.9965], ["C", 0.1647, 0.6639, 0.0147], ["C", 0.3372, 0.9998, 0.0156], ["C", 0.1704, 0.1647, 0.0139], ["C", 0.3313, 0.4976, 0.0142], ["C", 0.4976, 0.8273, 0.0135], ["C", 0.4994, 0.3334, 0.0136], ["C", 0.6659, 0.6646, 0.0139], ["C", 0.8379, 0.0019, 0.0108], ["C", 0.6692, 0.1659, 0.0148], ["C", 0.8326, 0.4987, 0.0141], ["C", 0.0024, 0.8334, 0.0132], ["C", 0.9996, 0.3329, 0.0121], ["Si", 0.1662, 0.6657, 0.0569], ["Si", 0.3343, 0.0005, 0.057], ["Si", 0.1674, 0.166, 0.0562], ["Si", 0.3332, 0.4999, 0.0564], ["Si", 0.4992, 0.8317, 0.0561], ["Si", 0.4995, 0.3334, 0.0562], ["Si", 0.6661, 0.666, 0.0561], ["Si", 0.8348, 0.0011, 0.055], ["Si", 0.6678, 0.1665, 0.0565], ["Si", 0.8332, 0.4997, 0.0564], ["Si", 0.0001, 0.834, 0.056], ["Si", 0.9993, 0.3331, 0.0556], ["C", 0.1667, 0.5, 0.0704], ["C", 0.3333, 0.8333, 0.0704], ["C", 0.1667, 1.0, 0.0704], ["C", 0.3333, 0.3333, 0.0704], ["C", 0.5, 0.6667, 0.0704], ["C", 0.5, 0.1667, 0.0704], ["C", 0.6667, 0.5, 0.0704], ["C", 0.8333, 0.8333, 0.0704], ["C", 0.6667, 1.0, 0.0704], ["C", 0.8333, 0.3333, 0.0704], ["C", 0.0, 0.6667, 0.0704], ["C", 0.0, 0.1667, 0.0704], ["Si", 0.1667, 0.5, 0.1129], ["Si", 0.3333, 0.8333, 0.1129], ["Si", 0.1667, 1.0, 0.1129], ["Si", 0.3333, 0.3333, 0.1129], ["Si", 0.5, 0.6667, 0.1129], ["Si", 0.5, 0.1667, 0.1129], ["Si", 0.6667, 0.5, 0.1129], ["Si", 0.8333, 0.8333, 0.1129], ["Si", 0.6667, 1.0, 0.1129], ["Si", 0.8333, 0.3333, 0.1129], ["Si", 0.0, 0.6667, 0.1129], ["Si", 0.0, 0.1667, 0.1129], ["C", 0.1667, 0.6667, 0.127], ["C", 0.3333, 0.0, 0.127], ["C", 0.1667, 0.1667, 0.127], ["C", 0.3333, 0.5, 0.127], ["C", 0.5, 0.8333, 0.127], ["C", 0.5, 0.3333, 0.127], ["C", 0.6667, 0.6667, 0.127], ["C", 0.8333, 0.0, 0.127], ["C", 0.6667, 0.1667, 0.127], ["C", 0.8333, 0.5, 0.127], ["C", 0.0, 0.8333, 0.127], ["C", 0.0, 0.3333, 0.127], ["Si", 0.1667, 0.6667, 0.1694], ["Si", 0.3333, 0.0, 0.1694], ["Si", 0.1667, 0.1667, 0.1694], ["Si", 0.3333, 0.5, 0.1694], ["Si", 0.5, 0.8333, 0.1694], ["Si", 0.5, 0.3333, 0.1694], ["Si", 0.6667, 0.6667, 0.1694], ["Si", 0.8333, 0.0, 0.1694], ["Si", 0.6667, 0.1667, 0.1694], ["Si", 0.8333, 0.5, 0.1694], ["Si", 0.0, 0.8333, 0.1694], ["Si", 0.0, 0.3333, 0.1694], ["C", 1.0, 0.5, 0.1833], ["C", 0.1667, 0.8333, 0.1833], ["C", 0.0, 0.0, 0.1833], ["C", 0.1667, 0.3333, 0.1833], ["C", 0.3333, 0.6667, 0.1833], ["C", 0.3333, 0.1667, 0.1833], ["C", 0.5, 0.5, 0.1833], ["C", 0.6667, 0.8333, 0.1833], ["C", 0.5, 1.0, 0.1833], ["C", 0.6667, 0.3333, 0.1833], ["C", 0.8333, 0.6667, 0.1833], ["C", 0.8333, 0.1667, 0.1833], ["Si", 1.0, 0.5, 0.2258], ["Si", 0.1667, 0.8333, 0.2258], ["Si", 0.0, 0.0, 0.2258], ["Si", 0.1667, 0.3333, 0.2258], ["Si", 0.3333, 0.6667, 0.2258], ["Si", 0.3333, 0.1667, 0.2258], ["Si", 0.5, 0.5, 0.2258], ["Si", 0.6667, 0.8333, 0.2258], ["Si", 0.5, 1.0, 0.2258], ["Si", 0.6667, 0.3333, 0.2258], ["Si", 0.8333, 0.6667, 0.2258], ["Si", 0.8333, 0.1667, 0.2258], ["C", 0.1667, 0.6667, 0.2399], ["C", 0.3333, 0.0, 0.2399], ["C", 0.1667, 0.1667, 0.2399], ["C", 0.3333, 0.5, 0.2399], ["C", 0.5, 0.8333, 0.2399], ["C", 0.5, 0.3333, 0.2399], ["C", 0.6667, 0.6667, 0.2399], ["C", 0.8333, 0.0, 0.2399], ["C", 0.6667, 0.1667, 0.2399], ["C", 0.8333, 0.5, 0.2399], ["C", 0.0, 0.8333, 0.2399], ["C", 0.0, 0.3333, 0.2399], ["H", 0.1667, 0.6667, 0.2639], ["H", 0.3333, 0.0, 0.2639], ["H", 0.1667, 0.1667, 0.2639], ["H", 0.3333, 0.5, 0.2639], ["H", 0.5, 0.8333, 0.2639], ["H", 0.5, 0.3333, 0.2639], ["H", 0.6667, 0.6667, 0.2639], ["H", 0.8333, 0.0, 0.2639], ["H", 0.6667, 0.1667, 0.2639], ["H", 0.8333, 0.5, 0.2639], ["H", 0.0, 0.8333, 0.2639], ["H", 0.0, 0.3333, 0.2639], ["O", 0.9525, 0.1028, 0.9091], ["O", 0.0071, 0.5009, 0.6516], ["Al", 0.6854, 0.4051, 0.72], ["O", 0.6277, 0.4581, 0.8583], ["O", 0.5673, 0.7068, 0.7121], ["Al", 0.8616, 0.4236, 0.7715], ["Al", 0.4887, 0.8352, 0.7935], ["O", 0.2223, 0.378, 0.9129], ["O", 0.1229, 0.7266, 0.7549], ["O", 0.9965, 0.1723, 0.7714], ["Al", 0.8, 0.1401, 0.9152], ["O", 0.6174, 0.4762, 0.6943], ["O", 0.6866, 0.9446, 0.906], ["O", 0.4551, 0.8804, 0.8723], ["Al", 0.8153, 0.1964, 0.721], ["Al", 0.371, 0.6927, 0.8868], ["Al", 0.8605, 0.9299, 0.8883], ["Al", 0.5738, 0.8795, 0.7236], ["O", 0.8291, 0.1901, 0.9594], ["O", 0.3508, 0.2129, 0.653], ["O", 0.1386, 0.3314, 0.6523], ["O", 0.4623, 0.658, 0.9161], ["O", 0.7373, 0.4241, 0.7982], ["O", 0.4809, 0.4285, 0.8084], ["O", 0.3849, 0.7791, 0.7228], ["O", 0.0748, 0.7065, 0.8214], ["Al", 0.466, 0.3082, 0.844], ["O", 0.8372, 0.5284, 0.7422], ["Al", 0.3387, 0.5051, 0.9425], ["O", 0.3536, 0.5807, 0.8574], ["O", 0.9706, 0.2155, 0.7048], ["O", 0.6758, 0.0356, 0.7039], ["Al", 0.9631, 0.722, 0.7346], ["O", 0.5138, 0.2049, 0.8712], ["Al", 0.55, 0.3366, 0.7877], ["O", 0.9953, 0.0201, 0.6526], ["Ti", 0.6876, 0.6799, 0.6778], ["O", 0.6586, 0.3187, 0.9647], ["O", 0.6797, 0.8107, 0.6524], ["Ti", 0.7816, 0.0681, 0.7893], ["O", 0.7323, 0.2873, 0.7031], ["Al", 0.982, 0.1652, 0.6688], ["O", 0.3824, 0.4747, 0.7564], ["Al", 0.1835, 0.0822, 0.8729], ["Al", 0.1121, 0.1843, 0.9333], ["Al", 0.6395, 0.7851, 0.9272], ["O", 0.894, 0.2391, 0.8149], ["O", 0.3494, 0.392, 0.704], ["O", 0.2215, 0.3988, 0.81], ["O", 0.7991, 0.2414, 0.759], ["O", 0.9269, 0.3412, 0.9134], ["Al", 0.2415, 0.4011, 0.8497], ["O", 0.8284, 0.1678, 0.6506], ["O", 0.7866, 0.4912, 0.9146], ["Al", 0.3996, 0.5369, 0.7956], ["Al", 0.1944, 0.9687, 0.9388], ["O", 0.1912, 0.0975, 0.9115], ["O", 0.287, 0.6298, 0.9626], ["O", 0.6179, 0.929, 0.7624], ["O", 0.8298, 0.6644, 0.9641], ["Al", 0.0225, 0.8312, 0.8323], ["O", 0.177, 0.3224, 0.9635], ["O", 0.6316, 0.9848, 0.8187], ["O", 0.0392, 0.4853, 0.7833], ["O", 0.8338, 0.6709, 0.6496], ["Al", 0.1475, 0.679, 0.9419], ["Al", 0.0999, 0.4304, 0.9002], ["Al", 0.8685, 0.6756, 0.9266], ["Al", 0.1989, 0.7059, 0.7214], ["O", 0.8572, 0.7583, 0.7005], ["O", 0.4776, 0.5009, 0.9627], ["O", 0.1449, 0.845, 0.6504], ["O", 0.135, 0.9818, 0.8067], ["O", 0.8481, 0.9444, 0.7988], ["O", 0.0689, 0.7268, 0.7024], ["Ti", 0.06, 0.0324, 0.7724], ["Al", 0.8906, 0.2928, 0.8517], ["O", 0.0073, 0.9416, 0.8631], ["O", 0.2299, 0.1502, 0.753], ["O", 0.2835, 0.2592, 0.8558], ["O", 0.8346, 0.4188, 0.8568], ["O", 0.346, 0.8784, 0.8], ["Ti", 0.3755, 0.5773, 0.723], ["Al", 0.5087, 0.1377, 0.9446], ["O", 0.1877, 0.5375, 0.7079], ["O", 0.5213, 0.0163, 0.6523], ["O", 0.1979, 0.8361, 0.966], ["O", 0.0711, 0.3638, 0.8629], ["Al", 0.818, 0.3709, 0.941], ["O", 0.5175, 0.5242, 0.6496], ["Al", 0.6856, 0.3568, 0.886], ["O", 0.0545, 0.0189, 0.9605], ["Al", 0.0544, 0.3325, 0.7925], ["O", 0.3652, 0.0028, 0.9189], ["O", 0.4546, 0.1853, 0.8116], ["O", 0.3113, 0.6392, 0.6521], ["Al", 0.9924, 0.772, 0.6724], ["O", 0.6562, 0.3085, 0.6502], ["O", 0.9914, 0.517, 0.9614], ["Al", 0.3117, 0.0067, 0.8158], ["Al", 0.1541, 0.4993, 0.668], ["O", 0.5169, 0.0057, 0.9654], ["O", 0.3296, 0.6579, 0.7809], ["O", 0.8315, 0.7042, 0.8268], ["Al", 0.4515, 0.3722, 0.6729], ["O", 0.7888, 0.7711, 0.9108], ["O", 0.6646, 0.8274, 0.9636], ["O", 0.196, 0.6221, 0.9062], ["O", 0.2704, 0.9892, 0.8558], ["Al", 0.7797, 0.5199, 0.834], ["Al", 0.4126, 0.0191, 0.8818], ["Al", 0.6686, 0.1655, 0.6696], ["O", 0.6611, 0.2126, 0.9168], ["Al", 0.1756, 0.6906, 0.7909], ["O", 0.7318, 0.8638, 0.8569], ["Al", 0.7288, 0.7923, 0.8216], ["Al", 0.3596, 0.3139, 0.739], ["O", 0.9667, 0.8686, 0.7529], ["Al", 0.6434, 0.9635, 0.8619], ["O", 0.5564, 0.7108, 0.8052], ["O", 0.3498, 0.1428, 0.9628], ["O", 0.534, 0.3272, 0.7476], ["O", 0.0602, 0.7738, 0.9217], ["O", 0.7678, 0.1427, 0.871]]}, "definitions": "The barrier for holes is the channel's valence edge less the insulator's, and that for electrons is the insulator's conduction edge less the channel's. By our own rule, the glass's valence edge passes over one filled level for every 20 anions, which in oxides usually puts it 0.2 to 0.7 eV under the highest, and with nitrogen can put it further. Its conduction edge passes over up to as many empty levels that are spread over fewer than ten atoms.", "run_times": ["r²SCAN and HSE06 on the channel's crystal (8 atoms): 8 s on 16 vCPUs (Intel Xeon).", "melt, quench and vibrations of the glass with PET-MAD, 6 runs (125 atoms): 1,057 to 2,979 s each on 4 vCPUs (AMD EPYC, Intel Xeon).", "r²SCAN relaxation of the glass in the DFT code, 6 runs (125 atoms): 115 to 722 s each on 16 vCPUs (AMD EPYC, Intel Xeon).", "levels of the glass in the DFT code, once with HSE06 and twice with dielectric-dependent PBE0, 6 runs (125 atoms): 191 to 329 s each on 16 vCPUs (AMD EPYC).", "melt and quench of the insulator on the channel with PET-MAD, 10 runs (292 atoms): 1,363 to 2,437 s each on 16 vCPUs (AMD EPYC).", "r²SCAN relaxation of the stack in the DFT code, 10 runs (388 atoms): 156 to 417 s each on 16 vCPUs (AMD EPYC, Intel Xeon)."]}